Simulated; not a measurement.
{"formula": "GaAlO3", "space_group": "Pna2_1", "property": "dielectric response", "method": {"name": "r²SCAN perturbation theory, at 0 K", "program": "dft", "known_error": "In our tests against measurements, in r²SCAN, electronic permittivities of main-group and closed-shell compounds were typically 4% too high (65 crystals), and static ones under 20 were 4% off (85, mostly measured at room temperature)."}, "notes": ["The indices and the reflectance, at normal incidence, hold well below the gap and above the vibrations, and the polarisability is by Clausius and Mossotti's relation. A single permittivity is a mean over directions, and the single index and the reflectance follow from the mean electronic permittivity. The principal indices are listed lowest first, and the birefringence is their spread.", "Tensors have x along a and y in the plane of a and b, and a Born tensor is that of the atom at its site's listed position, with a row for each direction of the field. An element's sites are numbered in the structure's order.", "The listed frequencies are harmonic, at Γ and transverse, with each degenerate set given once. Stability away from Γ wasn't calculated.", "The static permittivity is for a cell that keeps its shape, so it leaves out any part from a piezoelectric strain.", "The remaining notes are on the crystal's structure and ground state.", "The gap in r²SCAN is typically 20 to 30% too narrow, by our tests."], "values": {"static_permittivity": 13.1, "electronic_permittivity": 3.43, "ionic_permittivity": 9.66, "refractive_index": 1.85, "principal_refractive_indices": [1.849, 1.852, 1.858], "birefringence": 0.009, "reflectance_below_the_gap": 0.089, "electronic_polarisability_Å3_per_formula_unit": 5.14, "static_permittivity_tensor": [[13.2, 0, 0], [0, 12.5, 0], [0, 0, 13.6]], "electronic_permittivity_tensor": [[3.45, 0, 0], [0, 3.42, 0], [0, 0, 3.43]], "born_charges_e": [{"site": "Ga1", "mean": 3.24, "tensor": [[3.2, 0, 0.09], [-0.11, 3.34, 0.16], [0.05, 0.19, 3.17]]}, {"site": "Ga2", "mean": 3.2, "tensor": [[3.24, 0.05, -0.05], [-0.09, 3.07, -0.01], [-0.06, -0.09, 3.28]]}, {"site": "Al1", "mean": 2.84, "tensor": [[2.78, -0.16, -0.04], [0.04, 2.83, -0.03], [0.02, -0.04, 2.9]]}, {"site": "Al2", "mean": 2.98, "tensor": [[3.17, 0.11, 0.01], [0.04, 3.02, -0.08], [0.01, -0.05, 2.73]]}, {"site": "O1", "mean": -1.94, "tensor": [[-2.01, -0.09, -0.2], [-0.04, -2.01, 0.38], [-0.24, 0.37, -1.79]]}, {"site": "O2", "mean": -2.05, "tensor": [[-2.01, 0.09, -0.07], [0.16, -2.11, 0.01], [-0.04, 0.01, -2.04]]}, {"site": "O3", "mean": -2.18, "tensor": [[-2.28, -0.15, 0.2], [-0.11, -2.07, -0.25], [0.21, -0.27, -2.2]]}, {"site": "O4", "mean": -2.07, "tensor": [[-1.93, -0.04, 0], [-0.02, -2.0, -0.06], [-0.01, -0.05, -2.27]]}, {"site": "O5", "mean": -2.01, "tensor": [[-2.1, -0.08, 0.27], [-0.02, -2.04, -0.44], [0.3, -0.45, -1.89]]}, {"site": "O6", "mean": -2.0, "tensor": [[-2.06, -0.03, -0.26], [-0.01, -2.03, 0.49], [-0.26, 0.45, -1.91]]}], "infrared_active_frequencies_cm-1": [96, 129, 130, 133, 156, 165, 167, 179, 184, 186, 192, 211, 213, 226, 228, 237, 238, 253, 258, 271, 272, 273, 275, 284, 289, 289, 316, 321, 336, 339, 352, 355, 355, 356, 362, 365, 366, 377, 402, 404, 410, 415, 424, 429, 431, 433, 441, 443, 455, 478, 480, 485, 487, 497, 504, 512, 522, 525, 532, 539, 566, 571, 580, 599, 602, 629, 634, 652, 663, 673, 694, 704, 705, 706, 711, 724, 737, 747, 748, 761, 770, 772, 786, 788, 806, 807, 858], "permittivity_that_each_adds": [0.0, 0.87, 0.64, 0.11, 0.19, 0.07, 0.29, 0.0, 0.12, 0.24, 0.33, 0.73, 0.02, 0.22, 0.11, 0.26, 0.01, 0.15, 0.03, 0.03, 0.0, 0.25, 0.06, 0.0, 0.57, 0.13, 0.01, 0.03, 0.02, 0.0, 0.22, 0.19, 0.0, 0.39, 0.06, 0.07, 0.26, 0.25, 0.07, 0.03, 0.06, 0.05, 0.01, 0.0, 0.0, 0.0, 0.06, 0.0, 0.15, 0.0, 0.03, 0.08, 0.08, 0.32, 0.05, 0.12, 0.02, 0.05, 0.33, 0.12, 0.39, 0.06, 0.05, 0.0, 0.11, 0.08, 0.0, 0.01, 0.0, 0.04, 0.0, 0.02, 0.01, 0.01, 0.01, 0.01, 0.0, 0.02, 0.0, 0.03, 0.03, 0.02, 0.02, 0.1, 0.06, 0.04, 0.0], "other_optical_frequencies_cm-1": [113, 129, 144, 171, 203, 230, 256, 268, 290, 296, 317, 333, 371, 395, 424, 446, 474, 499, 515, 521, 539, 605, 634, 659, 685, 704, 737, 754, 778, 823], "highest_polar_longitudinal_frequency_cm-1": 882}, "structure": {"cell": {"a": 4.931, "b": 8.504, "c": 9.164}, "sites": [["Ga", "4a", 0.1726, 0.032, 0], ["Ga", "4a", 0.19, 0.3516, 0.2147], ["Al", "4a", 0.171, 0.3457, 0.7979], ["Al", "4a", 0.1863, 0.6634, 0.9933], ["O", "4a", 0.0064, 0.173, 0.8577], ["O", "4a", 0.009, 0.4894, 0.3686], ["O", "4a", 0.0236, 0.824, 0.8801], ["O", "4a", 0.1439, 0.3354, 0.604], ["O", "4a", 0.1572, 0.6706, 0.629], ["O", "4a", 0.1568, 0.0072, 0.5977]], "relaxed_in": "r²SCAN", "starting_structure": "a calculated one from the Materials Project"}, "ground_state": {"method": "r²SCAN", "program": "dft", "energy_above_hull_meV_per_atom": 27, "magnetic_order": "none"}, "notes_on_the_results": {"notes": ["Of the 9.66 that the ions add to the mean permittivity, 0.87 comes from the vibration at 129 cm⁻¹ (kinetic energy 61% Ga and 32% O). The polar vibrations' mean frequency, weighted by what each adds and taken over inverse squares, is 219 cm⁻¹.", "The lowest optical vibration's kinetic energy is 68% Ga and 23% O, and the highest one's 75% O and 20% Al."]}, "run_times": {"this_property": ["r²SCAN DFPT Γ-point phonons, permittivity and Born charges with their ground state (40 atoms, 24 k-points, further k-points of its own for the field's response): 5.1 min on 4 vCPUs (AMD EPYC 9R45)."]}}